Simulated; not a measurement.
{"formula": "BaCO3", "space_group": "R3m", "property": "piezoelectric response", "method": {"name": "r²SCAN, from the Berry phases and stresses of strained cells, the Born charges and the vibrations at Γ, at 0 K", "program": "dft", "known_error": "In our tests of r²SCAN on three crystals like wurtzite, d₃₃ was 2 to 20% from the measured one, and a soft crystal's coefficients, or those whose electrons' and atoms' parts largely cancel, can be much further off."}, "notes": ["The coefficients are the independent ones of one domain, in Voigt's notation, with x along a and y in the plane of a and b. e is for a held strain, and d for a free crystal. Both change sign in the inverted crystal.", "The remaining notes are on the crystal's structure and ground state.", "A real form can lie above another if it is made at high pressure or temperature. DFT can also misrank two forms, as r²SCAN puts rutile above anatase, and hcp Co above bcc.", "The gap in r²SCAN is typically 20 to 30% too narrow, by our tests."], "structure": {"cell": {"a": 5.359, "c": 9.034}, "sites": [["Ba", "3a", 0, 0, 0], ["C", "3a", 0, 0, 0.4413], ["O", "9b", 0.1388, 0.8612, 0.4384]], "relaxed_in": "r²SCAN", "starting_structure": "a calculated one from the Materials Project"}, "values": {"largest_longitudinal_e_C_per_m2": 0.6, "largest_longitudinal_d_pC_per_N": 23.7, "largest_shear_d_pC_per_N": 21.6, "size_of_hydrostatic_d_pC_per_N": 16.7, "largest_longitudinal_g_mV_m_per_N": 336, "largest_thickness_coupling_k2_percent": 14.8, "largest_shear_thickness_coupling_k2_percent": 9.5, "largest_clamped_film_e31f_C_per_m2": 0.37, "largest_harvesting_figure_GPa": 2.0, "e_C_per_m2": {"e15": 0.05, "e22": -0.01, "e31": -0.27, "e33": -0.6}, "d_pC_per_N": {"d15": 2.7, "d22": -0.3, "d31": 3.5, "d33": -23.7}, "elastic_constants_GPa": {"C11": 124, "C12": 44.6, "C13": 35.9, "C33": 36.0, "C44": 20.0, "C14": -6.5}}, "ground_state": {"method": "r²SCAN", "program": "dft", "energy_above_hull_meV_per_atom": 21, "magnetic_order": "none"}, "notes_on_the_results": {"notes": ["The longitudinal e is largest in size along c, at −0.60 C/m². Of that, +0.18 comes from the electrons with the atoms held, and −0.78 from the atoms' shifts, which follow the vibration at 151 cm⁻¹ (56% O, 30% Ba and 14% C, by kinetic energy).", "A plate's most nearly longitudinal thickness vibration has a coupling k² of up to 14.8%, with the plate's normal along c. Along it, the static permittivity with the cell held is 6.5, and the stiffness against stretching is 36 GPa. A shear thickness vibration's k² is up to 9.5%, with the normal along (x, y, z) = (0.00, 0.43, 0.90). Its motion is along (x, y, z) = (0.00, −0.65, 0.76), with an e of 0.31 C/m² in size and a stiffness at zero field of 15.1 GPa. The static permittivity along that normal is 6.9.", "In a film that its substrate holds in the plane, the transverse coefficient e₃₁,f, which is the charge on its faces for a stretch in the plane, is up to 0.37 C/m² in size, with the film's normal along (x, y, z) = (0.00, −0.70, 0.72). With that normal, e₃₁,f is −0.37 C/m² for a stretch along (x, y, z) = (0.00, 0.72, 0.70), against +0.08 for one across that. Of the −0.37, +0.08 comes from the electrons with the atoms held, and −0.45 from the atoms' shifts, to which the vibration at 151 cm⁻¹ (56% O, 30% Ba and 14% C, by kinetic energy) gives −0.41. The harvesting figure e₃₁,f²/ε is up to 2.0 GPa, with the normal along (x, y, z) = (0.00, −0.70, 0.72), where the film's relative permittivity is 7.9.", "In size, the largest longitudinal d is 23.7 pC/N, along c. The largest voltage coefficient g of a plate with electrodes on its faces, which is d over the free crystal's permittivity, both along its normal, is 336 mV m/N, along c. The largest shear coefficient of any cut is 21.6 pC/N in size, with the field along (x, y, z) = (0.00, −0.57, 0.82), and the shear in a plane that contains the field. The hydrostatic coefficient, which is the polarisation that an equal pressure on all sides gives, is 16.7 pC/N in size. For a field along the polar axis, in whichever sense gives the larger result, the least of the three principal strain coefficients is −3.5 pC/N.", "The remaining notes are on the crystal's structure and ground state.", "The crystal lies 21 meV per atom above another structure of this formula, a measured one (COD 9013804) in space group Pnma."]}, "run_times": {"this_property": ["r²SCAN DFPT Γ-point phonons, permittivity and Born charges with their ground state (5 atoms, 175 k-points, further k-points of its own for the field's response): 23 s on 4 vCPUs (Intel Xeon).", "r²SCAN single point with Berry-phase polarisation, 5 runs (5 atoms, 6×6×6 k-mesh): 6 to 8 s each on 4 vCPUs (AMD EPYC), summing to 35 s.", "Together these used 3.9 vCPU-minutes."]}}